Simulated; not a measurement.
{"title": "Selective deposition: a molecule's loss from a full layer of MeSH [methanethiol] on bare Ru(0001), by heat", "notation": "A star marks what is bound to the surface. Where an atom or a bond is called the face's, it may be the layer's.", "scope": "Only a few sorts of loss were searched, and “the by-product” is whatever leaves the layer. The molecule's going back as it came isn't among them. What a scission leaves on the metal wasn't followed further. No other isomer of what leaves was searched.", "series": [{"series": "Selective deposition: a molecule's loss from a layer of MeSH [methanethiol] on each surface, by heat", "what_changes": "the surface"}, {"series": "Selective deposition: a molecule's loss from a layer of each inhibitor on bare Ru(0001), by heat", "what_changes": "the inhibitor"}], "method": {"slab": "The slab was cut from the bulk crystal, with 4 atomic layers. The lowest 2 are held at the bulk's places. Its pattern was then repeated in a wider cell. It carries a layer of CH₃S from MeSH, held by S–Ru bonds (MeSH → CH₃S* + ½ H₂), with 10 in the cell, or 6.3 per nm². Learned potentials proposed that packing, and it's full by our own criterion. For each sort of loss up to three molecules were tried, from the half that the potential finds better held (or the nearest pairs, for a disulfide), and the easiest is given. A weaker one may go sooner, and the last ones later. For this record DFT relaxed all but the 50 held atoms of the slab's 150 (Ru₁₀₀C₁₀H₃₀S₁₀), in a periodic cell of 13.49 by 13.49 Å at 120° (1.57 nm²) that is 25 Å high.", "dft": "Plane-wave PAW DFT, with a cutoff of 510 eV (around which the plane waves fade out), a 2×2 mesh of k-points shifted from Γ by 0.5 and 0.5 of a step, Gaussian smearing of 0.2 eV and a dipole correction. Structures were converged on r²SCAN+rVV10's own forces, to 0.03 eV/Å unless a doubt says otherwise, by our optimiser, in which a learned potential only chooses the next point. Each energy is then a single point with a search for lower electronic states, magnetic ones included. The values in optB88-vdW, rev-vdW-DF2 and RPBE are such single points on r²SCAN+rVV10's structures, and not those methods' own minima or saddles. RPBE has no dispersion term, so can put a state that dispersion binds, as it does a large adsorbed molecule, far too high.", "search_for_reactions": "The sorts of reaction were chosen by rule, from the molecule's groups and the face's sites. Each was searched with the potential PET-MAD (PET-MAD-S 1.6, learned from r²SCAN without spin), with D3(BJ) added, from many conformers at a few sites of each kind, by climbing from half-made bonds and by driving them. DFT followed the likeliest paths of the likeliest sorts, going by their tops and by how firmly their products are held. A product is its own path's, and a lower one may lie at another site. A saddle has a negative curvature in DFT, and was followed down on both sides. No barrier was searched for between the layer and a path's own start. A lower path, or another reaction altogether, may exist.", "warnings": "The optimiser's points go through the program's interface for dynamics, which can warn of a trajectory's energy whenever the search jumps to an unrelated structure. A real change of electronic state at a given structure shows against its single point, and is then listed as a doubt.", "states": "All of these are r²SCAN+rVV10's, unless a key names another method. An atom's number is its place in the cell, and a bonded neighbour is any atom within about 1.3 times the sum of the covalent radii, which at a saddle can be a mere contact. Energies count from the surface before the step, with any arriving gas far away. An imaginary wavenumber is from DFT's curvature along a direction that the optimiser's model gave, so its size is a lower limit. The dipole is the whole cell's, and is positive where its positive end is on top. Lists of vibrations hold the other atoms still, and so can give a smaller imaginary one. Positions are those of the molecule and the atoms that hold it, with the vacuum along +z."}, "known_errors": ["This method's transition states missed our check against measurements: r²SCAN+rVV10 put 18 of 19, mostly of small molecules on silicon and metals, lower against the gas than experiments do, and was off by 0.38 eV on average (76% of their mean size, or 3.7 decades in a rate at 250 °C), and rev-vdW-DF2 by 0.30 eV (59%). A second check judged r²SCAN+rVV10's mean errors by pass marks that we fixed beforehand. Its measurements are mostly of small molecules, and its desorptions mostly of weakly bound ones, near 200 K. The 55 free-energy barriers to desorption from metals were 22% off, mostly too high, which passes, but is no better than guessing one value for all (rev-vdW-DF2 was 30% off, mostly too low, and misses). Without Au and Ag r²SCAN+rVV10's error is 32%, which would miss. The 31 on bare oxides and graphite were 18% off, which passes (rev-vdW-DF2 was 29% off, and misses). The 20 prefactors of desorption were 1.5 decades off, mostly too high, which only just passes, but is no better than guessing one value for all. The 16 free-energy barriers to a first reaction on metals were 26% off, mostly too low, which misses (rev-vdW-DF2 was 26% off, mostly too low, and misses). The 14 free-energy barriers to a layer's decomposition on metals were 51% off, mostly too high, which misses, and is no better than guessing one value for all (rev-vdW-DF2 was 50% off, and misses). The worst was four times too high, in a perfect layer that left its fragments no free site, and 3 more layers gave no value. The 10 chances that a precursor reacts at a collision were 4.2 decades off, too high in 8, which misses, and is no better than guessing one value for all (rev-vdW-DF2 was 4.0 decades off, too high in 8, and misses). About half of those references are our estimates from the dose that saturates a face, whereas the calculation is for its best site. The 12 chances that H₂ or CH₄ reacts at a collision with a metal were 1.6 decades off, too high in 12, which passes (rev-vdW-DF2 was 1.0 decades off, too high in 10, and passes). The 43 full layers' densities were 27% off, which misses. On metals the outcome was right for 42 of 43 molecules that react on heating, and 18 of 27 that leave whole, which misses. Another 5 of its slowest cases hadn't ended. No rate was checked for a precursor of Mo, Ru or Hf, on a native oxide, or for any precursor on a layer.", "Outside the rates, energies are electronic ones, extrapolated to no smearing, with no zero-point, thermal or entropy terms and no spin–orbit coupling. They hold for this slab and coverage, and the slab's size wasn't varied for this case.", "The layer is one small, perfect patch, and its neighbours' rearranging adds noise to every energy. A molecule beside a gap, a step or an earlier loss may go much sooner. One that has made further bonds to the face or to its neighbours, which this layer leaves out, may go much later.", "These are calculated steps on ideal slabs, and no forecast of whether or where a film grows, even where the methods agree. A rule that we built on such steps called 22 of 50 published cases of selective deposition rightly (44%), where always saying “no selectivity” gets 25."], "doubts": ["Some of these results are doubtful; see the notes after them."], "reactions": [{"sort": "S–C scission", "equation": "CH₃S* → CH₃* + S*", "reacting_bonds": {"where_the_path's_search_began": "with the C brought to a Ru atom bonded to nine Ru and one S, for the second molecule that was tried", "bonds_to_break": ["S122–C121"], "pairs_that_the_search_drew_together": ["C121–Ru85"]}, "outcome": "One saddle was found on the path.", "values": [{"quantity": "energy of the highest saddle, from the surface before it", "eV": {"r²SCAN+rVV10": 0.57, "optB88-vdW": 0.73, "rev-vdW-DF2": 0.61, "RPBE": 0.7}, "agreement": "The slab's 3 methods with dispersion agree on the sign, and span 0.16 eV, or 28% of r²SCAN+rVV10's value. RPBE, without dispersion, has the same sign as r²SCAN+rVV10."}, {"quantity": "reaction energy with all the products on the surface, from the surface before it", "eV": {"r²SCAN+rVV10": -0.09, "optB88-vdW": 0.04, "rev-vdW-DF2": -0.02, "RPBE": 0.12}, "agreement": "The slab's 3 methods with dispersion disagree on the sign, and span 0.13 eV, about a value near zero. RPBE, without dispersion, has the opposite sign to r²SCAN+rVV10."}], "states": [{"state": "the path's start", "is": "a minimum", "energy_eV": 0.1, "lengths_Å": {"S122–C121": 1.84, "C121–Ru85": 3.0}, "other_bonds_since_the_reactants": "Ru85–S122 parted"}, {"state": "the saddle", "is": "a saddle", "energy_eV": 0.57, "lengths_Å": {"S122–C121": 2.19, "C121–Ru85": 2.5}, "imaginary_wavenumber_per_cm": 342, "bonded_neighbours_Å": {"Ru85": "S122 2.39, C121 2.50, 9 Ru at 2.65 to 2.75", "C121": "H125 1.09, H123 1.09, H124 1.09, S122 2.19, Ru85 2.50", "S122": "C121 2.19, Ru76 2.26, Ru81 2.28, Ru85 2.39"}, "bader_charges_e": {"Ru85": 0.14, "C121": -0.18, "S122": -0.36}, "work_function_eV": 2.89, "dipole_e_Å": 1.94}, {"state": "the path's end", "is": "a minimum", "energy_eV": -0.09, "lengths_Å": {"S122–C121": 2.76, "C121–Ru85": 2.19}, "bonded_neighbours_Å": {"Ru85": "C121 2.19, S122 2.31, 9 Ru at 2.67 to 2.96", "C121": "H124 1.09, H123 1.09, H125 1.09, Ru85 2.19", "S122": "Ru76 2.23, Ru81 2.30, Ru85 2.31"}, "bader_charges_e": {"Ru85": 0.26, "C121": -0.18, "S122": -0.47}, "work_function_eV": 3.0, "dipole_e_Å": 1.85}], "vibrations_at_its_top": {"method": "r²SCAN+rVV10, harmonic, with imaginary wavenumbers written as negative", "moving_atoms": "CH3RuS", "zero_point_energy_less_the_reactants_eV": -0.06, "wavenumbers_per_cm": [3181, 3119, 2985, 1407, 1393, 1105, 780, 652, 340, 282, 265, 244, 216, 191, 177, 166, 150, -343]}, "positions_Å": {"the saddle": "Ru76 -1.29 0.77 12.30; Ru81 -2.66 3.09 12.49; Ru85 0.01 3.14 12.43; C121 0.19 3.43 14.91; S122 -1.37 2.12 14.10; H123 0.51 2.65 15.60; H124 1.06 3.94 14.48; H125 -0.50 4.14 15.34", "the path's end": "Ru76 -1.31 0.79 12.26; Ru81 -2.67 3.06 12.48; Ru85 0.03 3.17 12.73; C121 0.62 3.78 14.74; S122 -1.42 2.03 14.11; H123 0.63 2.89 15.38; H124 1.60 4.25 14.79; H125 -0.13 4.47 15.13"}}], "rates": {"about": "Rates are by transition-state theory, from each named method's energies on r²SCAN+rVV10's structures, with a value for each temperature. The spread is the range of the methods' logarithms. rev-vdW-DF2 and optB88-vdW are close kin, so their agreement shows little. Gases are ideal, with their translation, rigid rotation, symmetry number and spin. Calculated vibrations are r²SCAN+rVV10's harmonic ones, of the whole molecule and of the surface's light atoms that it engages. A small imaginary one counts as real, and any under 50 cm⁻¹ is raised to that. Estimated vibrations come from a rule of ours, which turns a gas's rigid motions into soft vibrations and is fitted to calculated ones, so their prefactors are only typical ones. On 919 calculated states, most of them outside that fit, it misses the free energy's thermal part by 12% on average (about 13-fold in a rate at 280 °C), and by far more with bulky ligands, so it's shifted to match a like calculated state where there is one. “At once” marks a constant over kT/h, about 10¹³ s⁻¹, where this theory fails and no spread is given. A reaction's rate is how fast an unreacted site is converted for good, if that were its only reaction. A product can fall back until its by-product leaves, or until a further step uses it up, which is assumed to take a second. Only the time that a site spends unreacted is counted, so a rate can exceed that step's. Tunnelling, other conformers and a weakly bound molecule's free gliding are left out, so the spread isn't the whole error. These are single steps on an ideal face, and not rates of growth.", "celsius": [150, 250, 350, 450], "reactions": [{"equation": "CH₃S* → CH₃* + S*", "note": "By r²SCAN+rVV10 at 150 °C its product mostly falls back, so its rate rests on the assumed further step, and would be higher if that is quicker, as when its parts move apart on the metal or one of them desorbs.", "vibrations": "calculated and estimated", "over_its_transition_state": {"log10_prefactor_per_second_at_250_C": 12.7, "arrhenius_activation_energy_eV_at_250_C": {"r²SCAN+rVV10": 0.53, "rev-vdW-DF2": 0.58, "optB88-vdW": 0.7}, "log10_rate_constant_per_second": {"r²SCAN+rVV10": [6.4, 7.6, 8.4, 9.0], "rev-vdW-DF2": [5.8, 7.1, 8.0, 8.7], "optB88-vdW": [4.4, 6.0, 7.1, 7.9], "spread": [2.0, 1.6, 1.3, 1.1]}}, "log10_reverse_rate_constant_per_second": {"r²SCAN+rVV10": [5.1, 6.7, 7.8, 8.6], "rev-vdW-DF2": [5.4, 7.0, 8.0, 8.8], "optB88-vdW": [4.7, 6.4, 7.5, 8.4], "spread": [0.7, 0.6, 0.5, 0.4]}, "log10_rate_of_first_reaching_its_product_per_site_per_second": {"r²SCAN+rVV10": [6.4, 7.6, 8.4, 9.0], "rev-vdW-DF2": [5.8, 7.1, 8.0, 8.7], "optB88-vdW": [4.4, 6.0, 7.1, 7.9], "spread": [2.0, 1.6, 1.3, 1.1]}, "log10_rate_per_site_per_second": {"r²SCAN+rVV10": [1.3, 0.9, 0.6, 0.4], "rev-vdW-DF2": [0.4, 0.2, 0.0, -0.1], "optB88-vdW": [-0.3, -0.4, -0.4, -0.5], "spread": [1.6, 1.3, 1.0, 0.9]}}]}, "notes_on_the_results": {"doubts": ["In CH₃S* → CH₃* + S* nothing was followed to the gas. Its products lie where the path ended, which may be far above their lowest places. So the molecule may decompose nearly as fast as it crosses that top."]}, "run_times": ["r²SCAN+rVV10 relaxation, with the learned potential PET-MAD choosing the steps (150 atoms): 166 s on 16 vCPUs (AMD EPYC).", "r²SCAN+rVV10 single point, with a search for lower electronic states, 4 runs (150 atoms): 1,197 to 1,606 s each on 16 vCPUs (AMD EPYC).", "search for the step's paths with the learned potential PET-MAD and D3(BJ) (150 atoms): 3,096 s on 32 vCPUs (AMD EPYC).", "r²SCAN+rVV10 search for saddles and their ends in the DFT code, with the learned potential PET-MAD choosing the steps (150 atoms): 2,737 s on 16 vCPUs (AMD EPYC).", "rev-vdW-DF2 single point, with a search for lower electronic states (150 atoms): 855 s on 16 vCPUs (AMD EPYC).", "optB88-vdW single point, with a search for lower electronic states (150 atoms): 904 s on 16 vCPUs (Intel Xeon).", "RPBE single point, with a search for lower electronic states (150 atoms): 528 s on 16 vCPUs (AMD EPYC).", "rev-vdW-DF2 single points on 2 structures in the DFT code, with a search for lower electronic states (150 atoms): 1,091 s on 16 vCPUs (AMD EPYC).", "optB88-vdW single points on 2 structures in the DFT code, with a search for lower electronic states (150 atoms): 1,267 s on 16 vCPUs (AMD EPYC).", "RPBE single points on 2 structures in the DFT code, with a search for lower electronic states (150 atoms): 2,159 s on 16 vCPUs (Intel Xeon).", "r²SCAN+rVV10 force constants by finite differences in the DFT code, 2 runs (150 atoms): 2,619 to 5,213 s each on 16 vCPUs (Intel Xeon)."]}